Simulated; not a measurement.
{"formula": "Sc2CoIr3Si4", "space_group": "P-4m2", "property": "relaxed structure and formation energy", "method": {"name": "r²SCAN", "program": "dft", "known_error": "On alloys and other crystals with few anions or none in our tests, it missed measured formation enthalpies by 0.05 eV per atom and volumes by 1.5% on average. Its competing phases and elements may have used any of our builds. Put on one zero, their energies agreed within 0.13 meV per atom in nine of ten, but about one magnetic run in fifty ended in another state."}, "notes": ["A learned potential took the relaxation's first steps, and DFT finished it. No distortion of lower symmetry was looked for, except any that an order of spins or orbitals brings, so the crystal may be unstable against one.", "The values with spin–orbit coupling rest on a further run, with no atom moved. All the others leave it out.", "The hull is built from a list of measured and predicted phases of these elements, in the same method. Most of those were relaxed by a learned potential and then loosely by DFT, which in a few left the potential's cell as it was.", "In our tests the cohesive energies of 22 transition metals missed by 0.4 eV per atom on average, and a compound carries its elements' errors in proportion.", "The states at the Fermi level are averaged over about 0.1 eV.", "A label such as Ir1 counts that element's sites, in the structure's order.", "The formation energy is relative to hcp Sc (ferromagnetic in r²SCAN, unlike the real metal; the moments lower that metal by about 40 meV per Sc atom), ferromagnetic fcc Co (lower in r²SCAN than its usual form), fcc Ir and diamond Si.", "Our list of phases has no other structure of this formula, so none was compared.", "r²SCAN puts the magnetic metals Cr, Fe and Co too low in energy beside many of their compounds, so one that has been made can seem unstable, most of all where that element is among its competing phases. In our tests, the formation energies of CoSb, Co₂P, Zr₂Co, HfCo₂, FeGe, FeSi and Cr₃Si lay about 0.1 to 0.2 eV per atom above measured ones, but those of Pt's alloys with Cr or Fe (CrPt₃, FePt, FePt₃ and Fe₃Pt) lay about as far below."], "structure": {"cell": {"a": 3.913, "c": 9.988}, "sites": [["Sc", "2g", 0, 0.5, 0.2394], ["Co", "1a", 0, 0, 0], ["Ir", "1b", 0.5, 0.5, 0], ["Ir", "2g", 0, 0.5, 0.6376], ["Si", "1c", 0.5, 0.5, 0.5], ["Si", "1d", 0, 0, 0.5], ["Si", "2g", 0, 0.5, 0.872]], "relaxed_in": "r²SCAN", "before_relaxation": {"source": "a calculated one from the Alexandria database", "space_group": "P-4m2", "cell": {"a": 3.94, "c": 10.048}, "sites": [["Sc", "2g", 0, 0.5, 0.2399], ["Co", "1a", 0, 0, 0], ["Ir", "1b", 0.5, 0.5, 0], ["Ir", "2g", 0, 0.5, 0.637], ["Si", "1c", 0.5, 0.5, 0.5], ["Si", "1d", 0, 0, 0.5], ["Si", "2g", 0, 0.5, 0.8716]]}}, "values": {"formation_energy_eV_per_atom": -0.924, "energy_above_hull_meV_per_atom": 71, "cohesive_energy_eV_per_atom": 6.21, "band_gap_eV": 0.0, "states_at_fermi_level_per_eV_per_atom": 0.57, "unenhanced_sommerfeld_coefficient_mJ_per_K2_per_mol_of_atoms": 1.34, "density_g_per_cm3": 9.1, "volume_Å3_per_atom": 15.29, "magnetic_order": "none", "formation_energy_with_spin_orbit_eV_per_atom": -0.919, "band_gap_with_spin_orbit_eV": 0.0, "states_at_fermi_level_with_spin_orbit_per_eV_per_atom": 0.58, "dimensions_of_bonding": 3, "is_polar": false, "nearest_neighbours_Å": {"Co–Si": 2.34, "Ir–Si": 2.34, "Sc–Si": 2.98}, "neighbours": {"Sc": "8 Si (4 at 2.98 and 4 at 3.26 Å), 6 Ir (4 at 3.03 and 2 at 3.09 Å) and 2 Co at 3.09 Å", "Co": "4 Si at 2.34 Å, 4 Ir at 2.77 Å and 4 Sc at 3.09 Å [distorted cuboctahedron]", "Ir1": "4 Si at 2.34 Å, 4 Co at 2.77 Å and 4 Sc at 3.09 Å [distorted cuboctahedron]", "Ir2": "5 Si (1 at 2.34 and 4 at 2.39 Å) and 4 Sc at 3.03 Å", "Si1 and Si2": "4 Ir at 2.39 Å, 4 Si at 2.77 Å and 4 Sc at 3.26 Å [distorted cuboctahedron]", "Si3": "2 Co at 2.34 Å, 3 Ir at 2.34 Å and 4 Sc at 2.98 Å"}, "shortest_distances_of_other_pairs_Å": {"Ir–Ir": 3.9, "Sc–Sc": 3.91, "Co–Co": 3.91}, "lowest_mixture_of_other_formulas": [{"formula": "ScIr2Si2", "space_group": "I4/mmm", "share_of_atoms": 0.5, "formation_energy_eV_per_atom": -1.058, "structure_is_by_analogy": true}, {"formula": "ScIrSi", "space_group": "Pnma", "share_of_atoms": 0.3, "formation_energy_eV_per_atom": -1.234, "structure_is_from": "the Materials Project"}, {"formula": "CoSi", "space_group": "P2_13", "share_of_atoms": 0.2, "formation_energy_eV_per_atom": -0.479, "structure_is_from": "the Materials Project"}], "energy_above_that_mixture_meV_per_atom": 71}, "notes_on_the_results": {"notes": ["No lower state came from starting with parallel or opposed spins."]}, "run_times": {"relaxation_and_ground_state": ["The learned potential PET-OMat, first guess at the structure, which DFT may not use (10 atoms): 16 s on 4 vCPUs (Intel Xeon).", "r²SCAN single point, 9 runs: from 8 s (10 atoms, 200 k-points, light settings) to 42 s (20 atoms, 100 k-points, spin-polarised, light settings) on 4 vCPUs, summing to 3.1 min.", "r²SCAN single point (20 atoms, 128 k-points, spin-polarised, light settings): 25 s on 16 vCPUs (AMD EPYC).", "r²SCAN relaxation (10 atoms, 256 k-points, 5 steps): 23 s on 4 vCPUs (AMD EPYC).", "r²SCAN single point with band energies (10 atoms, 294 k-points, bands at 156 k-points): 11 s on 16 vCPUs (AMD EPYC).", "r²SCAN single point with density of states (10 atoms, 128 k-points, 1,024-point k-mesh for the density of states): 23 s on 4 vCPUs (Intel Xeon).", "r²SCAN+SOC single point with density of states (10 atoms, 128 k-points, 1,024-point k-mesh for the density of states): 28 s on 16 vCPUs (AMD EPYC).", "Together these used 34 vCPU-minutes."]}}